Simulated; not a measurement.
{"formula": "Ga4Sb3As", "space_group": "I-42m", "property": "self-trapping of a carrier as a small polaron", "of": {"carrier": "hole"}, "method": {"name": "r²SCAN+rVV10 supercell at one k-point, searched from several distortions in PBEsol, with the carrier's self-interaction avoided by taking its energy from an orbital of the distorted, neutral cell and its forces from a run with a twentieth of it", "program": "VASP 6.6.1, with our DFT code for the permittivities", "known_error": "In 34 cases in oxides and halides, of which only three were free holes, it agreed with measurement on whether a carrier traps itself."}, "notes": ["A starting distortion around a single atom was calculated for Sb, Ga and As.", "The values leave out spin–orbit coupling.", "The remaining notes are on the crystal's structure and ground state.", "Without spin–orbit coupling, a narrow gap in r²SCAN+rVV10 of a compound of Sb, Te, Hg or Tl can be too wide as well as too narrow.", "With spin–orbit coupling a gap in r²SCAN+rVV10 is usually too narrow, so it needn't be nearer the real one than the gap without."], "values": {"trapping_energy_eV": 0.0}, "structure": {"cell": {"a": 5.991, "c": 11.97}, "sites": [["Ga", "8i", 0.2371, 0.2371, 0.3794], ["Sb", "2a", 0, 0, 0], ["Sb", "4d", 0, 0.5, 0.25], ["As", "2b", 0, 0, 0.5]], "relaxed_in": "r²SCAN+rVV10", "starting_structure": "a calculated one from the Open Quantum Materials Database"}, "ground_state": {"method": "r²SCAN+rVV10", "program": "our DFT code", "energy_above_hull_meV_per_atom": 15, "magnetic_order": "none"}, "notes_on_the_results": {"notes": ["The supercell has 48 atoms, and its images lie 11.2 Å apart. In that cell, at one mean-value k-point, away from Γ, VASP relaxed four starting distortions with PBEsol, in which none bound the hole, and then the likeliest of them with r²SCAN+rVV10. In r²SCAN+rVV10, at that k-point, the undistorted cell's highest filled orbital is 53% on Sb, 31% on Ga and 16% on As, counting only what lies within spheres about the atoms.", "No self-trapped hole was found. From the likeliest starting structure it spread too far to count as localised in both functionals, even when the forces that it exerts on the atoms were artificially increased. So the trapping energy is given as 0. A large polaron, wider than the cell, isn't ruled out."]}, "run_times": {"this_property": ["Our DFT code, r²SCAN single point, 2 runs (8 atoms): 8 s (75 k-points) and 8 s (200 k-points) on 4 vCPUs (Intel Xeon 6975P-C).", "Our DFT code, r²SCAN single point with band energies, 2 runs (8 atoms, 147 k-points): 7 s (bands at 3 k-points) and 19 s (bands at 70 k-points) on 4 vCPUs.", "Our DFT code, r²SCAN DFPT permittivity and Born charges with their ground state (8 atoms, 75 k-points): 12 min on 4 vCPUs (AMD EPYC).", "Our DFT code, r²SCAN DFPT Γ-point phonons with their ground state (8 atoms, 75 k-points): 5.8 min on 16 vCPUs (AMD EPYC)."]}}